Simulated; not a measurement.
{"formula": "LiInTe2", "space_group": "I-42d", "property": "dielectric response", "method": {"name": "r²SCAN perturbation theory for the field, and r²SCAN+rVV10 finite displacements for the vibrations, at 0 K", "program": "dft", "known_error": "In our tests against measurements, in r²SCAN, electronic permittivities of main-group and closed-shell compounds were typically 4% too high (65 crystals), and static ones under 20 were 4% off (85, mostly measured at room temperature)."}, "notes": ["The indices and the reflectance, at normal incidence, hold well below the gap and above the vibrations, and the polarisability is by Clausius and Mossotti's relation. A single permittivity is a mean over directions, and the single index and the reflectance follow from the mean electronic permittivity. The principal indices are listed lowest first, and the birefringence is their spread.", "Tensors have x along a and y in the plane of a and b, and a Born tensor is that of the atom at its site's listed position, with a row for each direction of the field.", "The listed frequencies are harmonic, at Γ and transverse, with each degenerate set given once. Stability away from Γ wasn't calculated.", "The static permittivity is for a cell that keeps its shape, so it leaves out any part from a piezoelectric strain.", "The values leave out spin–orbit coupling.", "The remaining notes are on the crystal's structure and ground state.", "The gap in r²SCAN+rVV10 is typically 20 to 30% too narrow, by our tests.", "With spin–orbit coupling a gap in r²SCAN+rVV10 is usually too narrow, so it needn't be nearer the real one than the gap without."], "values": {"static_permittivity": 9.04, "electronic_permittivity": 6.43, "ionic_permittivity": 2.61, "refractive_index": 2.54, "principal_refractive_indices": [2.509, 2.509, 2.59], "birefringence": 0.081, "reflectance_below_the_gap": 0.189, "electronic_polarisability_Å3_per_formula_unit": 20.1, "static_permittivity_tensor": [[8.58, 0, 0], [0, 8.58, 0], [0, 0, 9.95]], "electronic_permittivity_tensor": [[6.3, 0, 0], [0, 6.3, 0], [0, 0, 6.71]], "born_charges_e": [{"site": "Li", "mean": 0.97, "tensor": [[1.05, 0.22, 0], [-0.22, 1.05, 0], [0, 0, 0.83]]}, {"site": "In", "mean": 2.68, "tensor": [[2.54, -0.62, 0], [0.62, 2.54, 0], [0, 0, 2.96]]}, {"site": "Te", "mean": -1.83, "tensor": [[-1.63, 0, 0], [0, -1.95, 0.38], [0, 0.33, -1.89]]}], "infrared_active_frequencies_cm-1": [43, 60, 61, 163, 166, 169, 311, 316, 320], "permittivity_that_each_adds": [0.03, 0.46, 0.21, 0.47, 0.8, 0.02, 0.02, 0.44, 0.15], "other_optical_frequencies_cm-1": [69, 91, 115, 134, 166, 331], "highest_polar_longitudinal_frequency_cm-1": 334}, "measured": ["Measured: static permittivity 7.9 (tetragonal)."], "structure": {"cell": {"a": 6.441, "c": 12.598}, "sites": [["Li", "4a", 0, 0, 0], ["In", "4b", 0, 0, 0.5], ["Te", "8d", 0.2422, 0.25, 0.125]], "relaxed_in": "r²SCAN+rVV10", "starting_structure": "a calculated one from the Materials Project"}, "ground_state": {"method": "r²SCAN+rVV10", "program": "dft", "energy_above_hull_meV_per_atom": 0, "magnetic_order": "none"}, "notes_on_the_results": {"notes": ["Of the 2.61 that the ions add to the mean permittivity, 0.80 comes from the vibration at 166 cm⁻¹ (kinetic energy 55% In and 44% Te), 0.47 from that at 163 cm⁻¹ (56% Te and 44% In) and 0.46 from that at 60 cm⁻¹ (71% Te and 25% In). The polar vibrations' mean frequency, weighted by what each adds and taken over inverse squares, is 104 cm⁻¹. That leaves out those under 60 cm⁻¹, which together add only 0.03.", "The lowest optical vibration's kinetic energy is 75% Te and 21% In, and the highest one's 97% Li."]}, "run_times": {"this_property": ["r²SCAN+rVV10 finite-difference Γ-point phonons with their ground state (8 atoms, 75 k-points): 4.3 min on 4 vCPUs (Intel Xeon Platinum 8124M).", "r²SCAN DFPT permittivity and Born charges with their ground state (8 atoms, 75 k-points, further k-points of its own for the field's response): 1.9 min on 4 vCPUs (AMD EPYC 7R13).", "Together these used 25 vCPU-minutes."]}}